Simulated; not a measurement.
{"material": "Pd(001) on GaN(10−10) (wurtzite structure)", "family": "metal films on ceramics with which they would react", "design": {"metal": "Pd(001)", "substrate": "GaN(10-10)"}, "interface": "Pd(001) on GaN(10−10) (wurtzite structure)", "metal_structure": "fcc", "model": "A clean film on a clean face, at 0 K. It is strained to a common cell with at least six of its atoms to a layer, and never to a smaller one or a multiple of that, even where the two lattices match, so it usually meets the face at many different sites. The work of adhesion is the work to part them, or twice the metal's surface energy if that is less. The contact angle follows from it by the Young–Dupré equation.", "method": "r²SCAN+rVV10 with PAW at 450 eV, in the DFT code. The learned potential PET-MAD searched for the face's reconstruction and the film's placing, and DFT relaxed the lowest that it found, with the ceramic's lower half held and the film's outer layers rigid. There is no dipole correction. Each material's crystal and surface energy, and an insulator's band edges, were calculated once beforehand, and aren't among this design's timed runs.", "check_against_measurements": {"summary": "This method failed its check. On 45 pairs that would react, changes in the work of adhesion were 1.3 J/m² from those of liquid drops, mostly read at second hand, where 0.45 was allowed and predicting none gives 0.94. Under half of the large changes had the right sign. The drops' works were divided by 0.78, for temperature. A real drop lies on the products of its reaction, while this film lies on the unreacted crystal. The angle was not scored, and the height and any barrier are unchecked.", "properties": {}}, "work_of_adhesion_J_per_m2": 2.63, "work_to_part_J_per_m2": 2.63, "work_to_part_before_sides_relax_J_per_m2": 3.23, "work_to_part_by_PET_MAD_J_per_m2": 2.14, "given_back_as_sides_relax_J_per_m2": {"film": 0.07, "ceramic": 0.54}, "contact_angle_degrees": 75, "metal_surface_energy_J_per_m2": 2.1, "ceramic_surface_energy_mean_of_both_faces_J_per_m2": 2.07, "first_layer_above_highest_ceramic_atom_angstrom": 1.95, "first_layer_to_nearest_ceramic_atom": {"Pd–Ga": {"least_angstrom": 2.49, "mean_angstrom": 2.65, "film_atoms": 11, "film_atoms_near_the_least": 9, "near_means_within_angstrom": 0.35}, "Pd–N": {"least_angstrom": 2.06, "mean_angstrom": 2.56, "film_atoms": 11, "film_atoms_near_the_least": 5, "near_means_within_angstrom": 0.35}}, "in_the_top_angstrom_of_a_cell_of_the_bare_face": "2 N and 2 Ga", "area_angstrom2": 82.1, "film_principal_strains": [0.0027, -0.0165], "angle_as_laid_between_film_shortest_in_plane_bond_and_face_shortest_repeat_degrees": 31.4, "k_mesh": [4, 2, 1], "electron_barrier_with_HSE06_edges_eV": 1.76, "ceramic_HSE06_gap_on_its_mesh_eV": 3.25, "barrier_range_over_the_middle_atoms_eV": 0.44, "barrier_definition": "The bulk's HSE06 conduction edge, lined up on the electrostatic potential at the slab's middle atoms, less the slab's r²SCAN+rVV10 Fermi level. The range is the span of those atoms' line-ups. That span is between single sites of a thin, relaxed slab, and isn't the mean's error. In 173 test designs the innermost atoms alone moved the mean by at most about 0.25 eV.", "bulk_HSE06_and_r2SCAN_edges_seconds_on_16_CPUs": 12, "structure_relaxed_by_PET_MAD": {"cell_angstrom": [[3.176, 5.173, 0.0], [-12.705, 5.173, 0.0], [0.0, 0.0, 25.353]], "elements": ["Ga", "Ga", "Ga", "Ga", "Ga", "N", "N", "N", "N", "N", "Ga", "Ga", "Ga", "Ga", "Ga", "N", "N", "N", "N", "N", "Ga", "Ga", "Ga", "Ga", "Ga", "N", "N", "N", "N", "N", "Ga", "Ga", "Ga", "Ga", "Ga", "N", "N", "N", "N", "N", "Ga", "Ga", "Ga", "Ga", "Ga", "N", "N", "N", "N", "N", "Ga", "Ga", "Ga", "Ga", "Ga", "N", "N", "N", "N", "N", "Pd", "Pd", "Pd", "Pd", "Pd", "Pd", "Pd", "Pd", "Pd", "Pd", "Pd", "Pd", "Pd", "Pd", "Pd", "Pd", "Pd", "Pd", "Pd", "Pd", "Pd", "Pd", "Pd", "Pd", "Pd", "Pd", "Pd", "Pd", "Pd", "Pd", "Pd", "Pd", "Pd", "Pd", "Pd", "Pd", "Pd", "Pd", "Pd", "Pd", "Pd", "Pd", "Pd", "Pd"], "positions_angstrom": [[-9.53, 5.331, 5.717], [-6.354, 5.331, 5.717], [-3.177, 5.331, 5.717], [-0.001, 0.158, 5.717], [-0.001, 5.331, 5.717], [-9.53, 7.125, 5.5], [-6.354, 7.125, 5.5], [-3.178, 7.125, 5.5], [-0.002, 1.953, 5.5], [-3.178, 1.953, 5.5], [-7.942, 7.743, 6.298], [-4.766, 7.743, 6.298], [-4.766, 2.57, 6.298], [-11.118, 7.743, 6.298], [-1.59, 2.57, 6.298], [-7.942, 9.685, 6.34], [-7.942, 4.512, 6.34], [-4.765, 4.512, 6.34], [1.587, 4.512, 6.34], [-1.589, 4.512, 6.34], [-7.941, 5.181, 8.232], [-4.764, 5.181, 8.232], [-1.588, 5.181, 8.232], [-11.117, 5.181, 8.232], [1.588, 5.181, 8.232], [-7.941, 7.13, 8.232], [-4.764, 7.13, 8.232], [-4.764, 1.957, 8.232], [-11.117, 7.13, 8.232], [-1.588, 1.957, 8.232], [-9.532, 7.757, 9.117], [-6.352, 7.751, 9.126], [-6.354, 2.59, 9.122], [0.0, 2.583, 9.122], [-3.178, 2.577, 9.116], [-9.524, 9.706, 9.117], [-9.531, 4.532, 9.128], [-6.349, 4.542, 9.135], [0.002, 4.533, 9.119], [-3.176, 4.525, 9.099], [-9.53, 5.184, 11.006], [-6.337, 5.169, 11.037], [-3.196, 5.161, 10.966], [-9.537, 10.344, 10.992], [0.018, 5.166, 11.003], [-9.539, 7.115, 10.959], [-6.372, 7.117, 10.981], [-3.213, 7.091, 10.952], [-0.029, 1.935, 10.959], [-3.178, 1.925, 10.961], [-7.968, 7.764, 11.872], [-4.782, 7.75, 11.92], [-4.79, 2.491, 11.887], [1.561, 2.519, 11.936], [-1.606, 2.608, 11.874], [-11.112, 4.578, 11.925], [-7.942, 4.511, 11.846], [-4.741, 4.441, 11.826], [1.597, 4.45, 11.812], [-1.594, 4.554, 11.834], [-15.954, 12.919, 13.986], [-17.427, 15.348, 13.85], [-12.29, 12.063, 13.95], [-13.724, 14.467, 13.842], [-18.3, 11.567, 13.948], [-6.995, 8.681, 13.99], [-8.428, 10.978, 13.727], [-9.863, 13.338, 14.02], [-14.493, 10.53, 13.762], [-6.213, 12.495, 13.959], [-10.849, 9.776, 13.848], [-16.41, 11.04, 15.922], [-17.874, 13.408, 15.931], [-12.683, 10.108, 15.93], [-14.122, 12.443, 15.91], [-15.563, 14.822, 15.934], [-7.496, 6.803, 15.926], [-8.948, 9.19, 15.912], [-10.366, 11.5, 15.916], [-11.841, 13.891, 15.898], [-6.618, 10.579, 15.928], [-8.051, 12.898, 15.918], [-16.005, 12.927, 17.907], [-17.448, 15.278, 17.907], [-12.251, 11.986, 17.907], [-13.695, 14.337, 17.907], [-18.315, 11.516, 17.907], [-7.053, 8.694, 17.907], [-8.497, 11.046, 17.907], [-9.941, 13.397, 17.907], [-14.561, 10.575, 17.907], [-6.187, 12.456, 17.907], [-10.807, 9.635, 17.907], [-16.438, 11.046, 19.853], [-17.882, 13.397, 19.853], [-12.684, 10.105, 19.853], [-14.128, 12.456, 19.853], [-15.572, 14.808, 19.853], [-7.486, 6.813, 19.853], [-8.93, 9.165, 19.853], [-10.374, 11.516, 19.853], [-11.818, 13.867, 19.853], [-6.62, 10.575, 19.853], [-8.064, 12.927, 19.853]]}, "structure_relaxed_by_DFT": {"cell_angstrom": [[3.176, 5.173, 0.0], [-12.705, 5.173, 0.0], [0.0, 0.0, 25.353]], "elements": ["Ga", "Ga", "Ga", "Ga", "Ga", "N", "N", "N", "N", "N", "Ga", "Ga", "Ga", "Ga", "Ga", "N", "N", "N", "N", "N", "Ga", "Ga", "Ga", "Ga", "Ga", "N", "N", "N", "N", "N", "Ga", "Ga", "Ga", "Ga", "Ga", "N", "N", "N", "N", "N", "Ga", "Ga", "Ga", "Ga", "Ga", "N", "N", "N", "N", "N", "Ga", "Ga", "Ga", "Ga", "Ga", "N", "N", "N", "N", "N", "Pd", "Pd", "Pd", "Pd", "Pd", "Pd", "Pd", "Pd", "Pd", "Pd", "Pd", "Pd", "Pd", "Pd", "Pd", "Pd", "Pd", "Pd", "Pd", "Pd", "Pd", "Pd", "Pd", "Pd", "Pd", "Pd", "Pd", "Pd", "Pd", "Pd", "Pd", "Pd", "Pd", "Pd", "Pd", "Pd", "Pd", "Pd", "Pd", "Pd", "Pd", "Pd", "Pd", "Pd"], "positions_angstrom": [[-9.53, 5.331, 5.717], [-6.354, 5.331, 5.717], [-3.177, 5.331, 5.717], [-0.001, 0.158, 5.717], [-0.001, 5.331, 5.717], [-9.53, 7.125, 5.5], [-6.354, 7.125, 5.5], [-3.178, 7.125, 5.5], [-0.002, 1.953, 5.5], [-3.178, 1.953, 5.5], [-7.942, 7.743, 6.298], [-4.766, 7.743, 6.298], [-4.766, 2.57, 6.298], [-11.118, 7.743, 6.298], [-1.59, 2.57, 6.298], [-7.942, 9.685, 6.34], [-7.942, 4.512, 6.34], [-4.765, 4.512, 6.34], [1.587, 4.512, 6.34], [-1.589, 4.512, 6.34], [-7.941, 5.181, 8.232], [-4.764, 5.181, 8.232], [-1.588, 5.181, 8.232], [-11.117, 5.181, 8.232], [1.588, 5.181, 8.232], [-7.941, 7.13, 8.232], [-4.764, 7.13, 8.232], [-4.764, 1.957, 8.232], [-11.117, 7.13, 8.232], [-1.588, 1.957, 8.232], [-9.533, 7.758, 9.108], [-6.352, 7.75, 9.118], [-6.354, 2.588, 9.116], [0.0, 2.582, 9.114], [-3.178, 2.577, 9.11], [-9.524, 9.704, 9.115], [-9.531, 4.529, 9.121], [-6.349, 4.538, 9.127], [0.002, 4.53, 9.113], [-3.176, 4.523, 9.098], [-9.533, 5.177, 10.989], [-6.339, 5.157, 11.018], [-3.195, 5.153, 10.96], [-9.53, 10.333, 10.987], [0.014, 5.159, 10.987], [-9.542, 7.107, 10.947], [-6.377, 7.104, 10.969], [-3.21, 7.084, 10.944], [-0.025, 1.927, 10.949], [-3.184, 1.918, 10.953], [-7.972, 7.763, 11.86], [-4.784, 7.74, 11.904], [-4.792, 2.484, 11.891], [1.563, 2.517, 11.925], [-1.608, 2.598, 11.863], [-11.107, 4.564, 11.904], [-7.945, 4.49, 11.805], [-4.744, 4.434, 11.805], [1.598, 4.443, 11.784], [-1.592, 4.533, 11.81], [-15.964, 12.94, 13.979], [-17.42, 15.333, 13.808], [-12.25, 12.028, 13.933], [-13.697, 14.434, 13.821], [-18.294, 11.559, 13.909], [-6.99, 8.695, 13.951], [-8.443, 11.02, 13.716], [-9.871, 13.376, 13.997], [-14.503, 10.584, 13.716], [-6.183, 12.476, 13.948], [-10.822, 9.723, 13.82], [-16.399, 11.038, 15.876], [-17.865, 13.414, 15.898], [-12.674, 10.117, 15.901], [-14.107, 12.448, 15.876], [-15.553, 14.835, 15.896], [-7.478, 6.804, 15.89], [-8.932, 9.198, 15.867], [-10.346, 11.497, 15.874], [-11.829, 13.904, 15.856], [-6.606, 10.578, 15.891], [-8.036, 12.907, 15.887], [-15.993, 12.931, 17.853], [-17.437, 15.282, 17.853], [-12.24, 11.99, 17.853], [-13.683, 14.341, 17.853], [-18.303, 11.52, 17.853], [-7.042, 8.698, 17.853], [-8.486, 11.05, 17.853], [-9.93, 13.401, 17.853], [-14.55, 10.579, 17.853], [-6.176, 12.46, 17.853], [-10.796, 9.639, 17.853], [-16.426, 11.05, 19.799], [-17.87, 13.401, 19.799], [-12.673, 10.109, 19.799], [-14.116, 12.46, 19.799], [-15.56, 14.812, 19.799], [-7.475, 6.817, 19.799], [-8.919, 9.169, 19.799], [-10.363, 11.52, 19.799], [-11.806, 13.871, 19.799], [-6.609, 10.579, 19.799], [-8.053, 12.931, 19.799]]}, "notes_on_the_results": {"warnings": ["By PET-MAD's energies of known phases, these two would react, by 0.17 eV an atom. This is their contact before any new phase has grown."]}, "run_times": ["search of a film's placings with PET-MAD (104 atoms): 66 s on 16 vCPUs (Intel Xeon).", "r²SCAN+rVV10 relaxation of a slab, 5 runs (44 to 104 atoms): 67 to 285 s each on 16 vCPUs (AMD EPYC, Intel Xeon).", "r²SCAN+rVV10 levels of a slab (104 atoms): 324 s on 16 vCPUs (Intel Xeon)."]}